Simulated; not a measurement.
{"formula": "RbTi2(PO4)3", "space_group": "R-3c", "property": "spin–orbit splittings at the band edges", "method": {"name": "r²SCAN with spin–orbit coupling", "program": "dft", "known_error": "In our tests on 11 semiconductors with no atom heavier than tellurium, r²SCAN's split-off energies were typically 5% under the measured ones (in Carrier and Wei, arXiv:cond-mat/0403409), while its gaps are usually too narrow, and its spin splittings have had only one test against measurement (Sakano et al., arXiv:1205.3005)."}, "notes": ["The bands, and so the gap, were made self-consistent with spin–orbit coupling, with no atom moved.", "The crystal has an inversion, which with time reversal keeps every level twofold, so no band's spins are split.", "Coordinates of k are in the reciprocal axes of the conventional cell.", "The remaining notes are on the crystal's structure and ground state.", "In a wide-gap oxide of Ti, V, Nb, Ta, Mo or W, the gap in r²SCAN is typically 0 to 15% below the measured edge of absorption, by our tests."], "structure": {"cell": {"a": 8.335, "c": 23.659}, "sites": [["Rb", "6b", 0, 0, 0], ["Ti", "12c", 0, 0, 0.1511], ["P", "18e", 0.2794, 0, 0.25], ["O", "36f", 0.0314, 0.2011, 0.898], ["O", "36f", 0.0657, 0.2121, 0.1995]], "relaxed_in": "r²SCAN", "starting_structure": "a measured one from the Crystallography Open Database"}, "values": {"r²SCAN_gap_without_the_coupling_eV": 3.18, "r²SCAN_gap_with_the_coupling_eV": 3.17, "valence_top_at": "Γ", "conduction_bottom_at": "near k = (0, 0, 0.88)", "valence_spin_splitting_meV": 0, "valence_spin_splitting_coefficient_α_eV_Å": 0, "conduction_spin_splitting_meV": 0, "conduction_spin_splitting_coefficient_α_eV_Å": 0}, "ground_state": {"method": "r²SCAN", "program": "dft", "energy_above_hull_meV_per_atom": 0, "magnetic_order": "none"}, "notes_on_the_results": {"notes": ["Without the coupling, neither edge is a threefold level that lies clear of the other bands, so no split-off energy is given."]}, "run_times": {"this_property": ["r²SCAN+SOC single point with band energies (36 atoms, 25 k-points, with a search for the band edges over many further k-points): 25 s on 16 vCPUs (AMD EPYC)."]}}